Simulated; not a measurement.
{"material": "amorphous SiO₂/largely crystalline HfO₂ with an oxide layer of 50% La and 50% Nb, at 10.9×10¹⁴ cations/cm²", "family": "thinner and thicker dipole layers between amorphous silica and largely crystalline hafnia", "design": {"dopant": "La", "codopant": "Nb", "share": 50, "cations": 12}, "added_cations_1e14_per_cm2": {"La": 5.44, "Nb": 5.44}, "method": "Learned potentials made this structure. NEP89 quenched the two films, and PET-MAD relaxed them, and then, with every mass set to 25 u, melted the middle of the stack at 5000 K, held it at 3200 K for 4.5 ps, cooled it to 1400 K in 9 ps and then to 100 K, and relaxed it. r²SCAN at 500 eV (PAW, Γ point, dipole correction) then relaxed it for up to 12 steps, towards 0.12 eV/Å. Atoms tagged 0 stayed where the potentials put them, and those tagged 2 moved as one body. The undoped stacks' and crystalline oxides' values were calculated beforehand in the DFT code, with the same PAW files. A threshold shift is the vacuum step of a blank, which is the same stack with a layer of HfO₂, less this stack's. The blank's layer has as many cations as this one. What HSE06 adds to the blank is taken from a blank with eight. No cell was tested for whether bonds still join the silica to the hafnia.", "check_against_measurements": "At this dose the method failed its check. With La, Al and Y, mean shifts from the blank were 0.37 V off, where predicting no shift gives 0.29, though the three came out in the measured order. From the stack with no layer, which wasn't the check's zero, they were 0.20 V off. The measured values were interpolated or scaled from other doses, and the other elements and quantities are unchecked at this one. Measured with La alone, in other stacks: −55 mV for each 10¹⁴/cm² (Suarez-Segovia et al., IEEE Electron Device Letters), and −0.35 V from a cap of unknown dose (Sato et al., VLSI Symposium 2008). No measured shift was compared for Nb.", "limits": "There is no silicon channel, gate metal or fixed charge, and the layer was put at the interface by hand. The potentials have no explicit long-range electrostatics. PET-MAD's energies favour large dipoles more than r²SCAN's do, so it probably exaggerates differences between layers. The slab's free faces can set its gap. The melt's height is fixed by an assumed volume for each oxide, which the added thickness mostly repeats.", "note": "This is one small glass. Its step scatters from glass to glass by 0.6 to 1.2 V, depending on the layer, so only the mean of many is a prediction. A state's shares are as the DFT code divides it among the atoms, and another division would give other shares.", "zero_of_the_shifts": "The blank only adds HfO₂ to HfO₂, which should shift nothing, yet its vacuum step lies 0.41 ± 0.05 V from that of the stack with no layer, for an unknown cause. So the zero of these shifts is unsure by about that much, and those from the blank were mostly more negative than the measured ones.", "threshold_shift_of_all_cells_V": {"mean": -0.447, "standard_error": 0.075, "cells": 128, "mean_from_the_stack_with_no_layer": -0.037}, "r2SCAN": {"vacuum_step_hafnia_less_silica_eV": -2.196, "slab_gap_eV": 2.992, "highest_filled_state_shares": {"O": 0.95, "Si": 0.03, "Hf": 0.0, "Nb": 0.0, "La": 0.01}, "lowest_empty_state_shares": {"O": 0.34, "Si": 0.0, "Hf": 0.07, "Nb": 0.58, "La": 0.0}, "threshold_shift_V": 0.44, "largest_force_left_eV_per_angstrom": 0.083, "dopants": {"La": {"effective_coordination_number": 5.42, "oxygen_bond_angstrom": 2.425, "share_of_its_oxygens_on_Si": 0.44, "share_of_its_oxygens_on_Hf": 0.48}, "Nb": {"effective_coordination_number": 4.77, "oxygen_bond_angstrom": 1.927, "share_of_its_oxygens_on_Si": 0.28, "share_of_its_oxygens_on_Hf": 0.52}}, "Si_O_Si_bridges": 38, "oxygens_on_one_Si": 20, "O_O_bonds": 0}, "structure_from_the_learned_potentials": {"cell_angstrom": [10.5, 10.5, 31.0], "elements": "O O O O O O O O O Si O O Si Si O Si Si Si O O O O O O O Si O O O O O Si O O O O O O O O O O Si Si Si O Si O O O Si O O O Si Si O O Si Si Si O Si O Si Si O O Si O Si Si O Hf O O Hf Hf Hf O O Hf Hf O O O O Hf O O O O Hf Hf Hf Hf Hf O O O O Hf Hf O O O Hf O Hf O O O Hf Hf O O Hf O O Hf O Hf O O O Hf Hf O O O O O O Hf O O O O O O O O O O Nb O O O O O O La O Nb O Nb O La Nb O O O O La Nb O La O O O O La O O O O O Nb O La", "tags": "011011101101010001010010001001110010000111001101111111010001000001001111211122121221111211221111112221122222122211212222221212211111221222121111111111111111111111111111111111111111", "positions_angstrom": [[2.528, 2.356, 7.702], [1.825, 7.305, 10.995], [9.422, 0.263, 10.565], [9.384, 2.866, 5.429], [1.595, 2.943, 13.403], [7.556, 5.012, 14.771], [9.877, 2.424, 12.051], [5.701, 1.542, 8.087], [4.559, 0.037, 12.146], [8.659, 6.719, 10.458], [9.777, 0.232, 5.699], [8.509, 6.414, 12.018], [1.121, 2.605, 8.476], [9.886, 1.883, 10.538], [4.651, 5.591, 5.159], [5.046, 5.304, 8.313], [5.757, 1.38, 6.474], [9.948, 9.509, 9.678], [10.267, 6.33, 7.514], [0.507, 0.454, 13.363], [6.161, 8.542, 7.817], [0.676, 4.146, 8.319], [2.227, 0.478, 19.926], [8.3, 8.687, 6.147], [2.06, 7.514, 8.3], [2.782, 2.344, 6.083], [1.349, 1.153, 16.011], [6.246, 7.569, 5.374], [6.214, 5.723, 7.282], [9.439, 8.129, 10.303], [1.039, 9.498, 9.68], [8.824, 8.056, 18.479], [2.756, 3.814, 5.395], [6.211, 10.37, 6.0], [5.989, 7.493, 14.241], [10.495, 1.789, 7.634], [9.468, 9.701, 8.153], [2.093, 6.323, 5.99], [4.251, 1.66, 5.861], [3.444, 9.144, 10.042], [0.931, 2.071, 9.99], [2.726, 5.675, 12.941], [6.706, 8.83, 6.32], [8.045, 3.649, 6.015], [2.103, 8.294, 9.725], [2.507, 6.412, 17.175], [3.29, 5.213, 5.978], [8.725, 2.534, 9.686], [9.8, 2.577, 14.61], [4.76, 6.75, 9.11], [2.68, 0.278, 16.106], [5.527, 4.345, 9.542], [5.856, 8.897, 10.495], [7.282, 6.929, 9.645], [1.117, 7.121, 7.029], [4.685, 0.674, 13.686], [1.428, 1.684, 5.434], [7.371, 4.934, 5.187], [9.78, 4.975, 8.281], [0.195, 2.012, 13.385], [6.162, 5.963, 5.676], [6.855, 2.518, 6.039], [9.676, 9.382, 6.582], [8.59, 4.231, 7.455], [10.389, 1.69, 6.003], [5.995, 7.794, 9.243], [3.717, 4.89, 7.508], [0.492, 8.458, 6.337], [2.487, 7.209, 12.488], [9.379, 5.454, 9.765], [4.439, 9.14, 11.316], [5.572, 4.131, 11.204], [3.509, 9.09, 25.841], [5.477, 4.369, 20.711], [0.115, 5.602, 22.099], [10.387, 8.179, 17.993], [1.76, 2.689, 25.411], [1.76, 7.938, 25.408], [8.008, 2.343, 18.676], [7.012, 6.649, 25.777], [5.318, 6.365, 20.331], [3.509, 5.274, 24.31], [5.26, 7.937, 25.409], [10.397, 0.129, 22.112], [8.5, 7.736, 14.341], [8.466, 9.354, 19.414], [0.052, 2.758, 22.036], [0.014, 0.024, 24.31], [7.481, 8.151, 21.76], [3.474, 5.325, 22.134], [0.008, 3.84, 25.834], [5.259, 9.404, 24.021], [1.554, 1.3, 21.701], [5.307, 1.073, 21.612], [5.472, 7.538, 21.848], [5.332, 10.356, 17.882], [3.346, 2.291, 19.19], [6.899, 5.585, 22.178], [0.011, 6.65, 25.777], [3.511, 1.4, 25.783], [1.761, 4.153, 24.019], [7.224, 8.988, 15.29], [3.308, 9.28, 20.342], [8.762, 9.408, 24.017], [1.762, 1.427, 23.829], [8.763, 6.679, 23.823], [8.76, 2.687, 25.404], [0.011, 9.091, 25.835], [8.481, 2.31, 21.976], [7.007, 3.838, 25.83], [5.257, 1.425, 23.823], [7.011, 1.398, 25.774], [8.688, 6.392, 21.541], [2.031, 6.544, 21.651], [5.26, 6.676, 23.825], [2.582, 3.302, 17.551], [5.258, 2.688, 25.404], [8.759, 4.156, 24.016], [8.766, 1.428, 23.821], [0.01, 5.273, 24.309], [1.763, 6.675, 23.825], [7.01, 0.022, 24.308], [7.281, 0.301, 22.214], [3.51, 3.841, 25.836], [5.266, 9.472, 21.121], [7.009, 5.273, 24.308], [3.51, 0.023, 24.314], [6.588, 2.81, 21.718], [10.409, 5.527, 17.515], [3.418, 7.998, 21.985], [4.184, 2.754, 21.124], [3.38, 0.346, 22.189], [1.763, 9.402, 24.017], [8.761, 7.94, 25.405], [5.48, 9.146, 16.31], [3.51, 6.648, 25.78], [0.01, 1.399, 25.78], [5.258, 4.155, 24.014], [9.908, 8.16, 21.434], [7.011, 9.089, 25.834], [4.29, 8.927, 18.717], [7.043, 0.977, 17.594], [5.163, 6.032, 16.905], [8.507, 3.231, 16.937], [8.756, 9.593, 21.273], [8.579, 10.411, 15.356], [4.003, 3.856, 11.624], [4.382, 4.092, 18.969], [1.807, 2.881, 20.413], [4.444, 2.286, 13.735], [6.166, 0.251, 14.222], [6.853, 1.29, 9.912], [8.651, 1.249, 20.321], [3.218, 3.832, 13.344], [1.312, 5.422, 19.87], [1.12, 6.688, 18.298], [10.081, 3.074, 18.938], [7.513, 2.12, 15.127], [4.228, 4.406, 16.961], [3.969, 7.964, 12.329], [1.786, 7.925, 13.744], [3.718, 0.887, 17.256], [6.92, 3.906, 19.193], [7.437, 5.416, 17.283], [7.278, 6.301, 13.511], [6.093, 5.335, 12.198], [3.799, 7.676, 15.529], [6.377, 2.776, 11.476], [8.832, 4.218, 21.0], [2.225, 9.234, 16.342], [3.535, 0.061, 14.677], [0.165, 9.351, 14.831], [1.942, 7.777, 19.919], [3.431, 4.47, 15.149], [7.873, 7.958, 17.158], [5.04, 1.081, 19.549], [8.59, 6.712, 19.428], [0.177, 3.965, 20.466], [5.659, 3.409, 16.535], [0.462, 3.308, 16.565]]}, "structure_after_r2SCAN": {"cell_angstrom": [10.5, 10.5, 31.0], "elements": "O O O O O O O O O Si O O Si Si O Si Si Si O O O O O O O Si O O O O O Si O O O O O O O O O O Si Si Si O Si O O O Si O O O Si Si O O Si Si Si O Si O Si Si O O Si O Si Si O Hf O O Hf Hf Hf O O Hf Hf O O O O Hf O O O O Hf Hf Hf Hf Hf O O O O Hf Hf O O O Hf O Hf O O O Hf Hf O O Hf O O Hf O Hf O O O Hf Hf O O O O O O Hf O O O O O O O O O O Nb O O O O O O La O Nb O Nb O La Nb O O O O La Nb O La O O O O La O O O O O Nb O La", "tags": "011011101101010001010010001001110010000111001101111111010001000001001111211122121221111211221111112221122222122211212222221212211111221222121111111111111111111111111111111111111111", "positions_angstrom": [[2.528, 2.356, 7.702], [1.746, 7.314, 10.932], [9.374, 0.259, 10.536], [9.384, 2.866, 5.429], [1.555, 2.83, 13.322], [7.494, 4.93, 14.664], [9.8, 2.418, 11.984], [5.701, 1.542, 8.087], [4.484, -0.003, 12.048], [8.678, 6.711, 10.424], [9.777, 0.232, 5.699], [8.495, 6.364, 11.968], [1.121, 2.605, 8.476], [9.837, 1.875, 10.475], [4.651, 5.591, 5.159], [5.046, 5.304, 8.313], [5.757, 1.38, 6.474], [9.939, 9.511, 9.675], [10.267, 6.33, 7.514], [0.445, 0.357, 13.19], [6.161, 8.542, 7.817], [0.676, 4.146, 8.319], [2.127, 0.337, 19.696], [8.3, 8.687, 6.147], [2.06, 7.514, 8.3], [2.782, 2.344, 6.083], [1.248, 1.002, 15.88], [6.246, 7.569, 5.374], [6.214, 5.723, 7.282], [9.45, 8.129, 10.316], [1.031, 9.536, 9.67], [8.725, 7.944, 18.261], [2.756, 3.814, 5.395], [6.211, 10.37, 6.0], [5.935, 7.433, 14.094], [10.495, 1.789, 7.634], [9.468, 9.701, 8.153], [2.093, 6.323, 5.99], [4.251, 1.66, 5.861], [3.442, 9.121, 9.977], [0.899, 2.065, 9.981], [2.641, 5.555, 12.72], [6.706, 8.83, 6.32], [8.045, 3.649, 6.015], [2.073, 8.317, 9.695], [2.403, 6.264, 16.996], [3.29, 5.213, 5.978], [8.677, 2.502, 9.611], [9.738, 2.46, 14.489], [4.769, 6.733, 9.123], [2.592, 0.148, 15.965], [5.549, 4.316, 9.506], [5.852, 8.842, 10.494], [7.319, 6.925, 9.588], [1.117, 7.121, 7.029], [4.604, 0.609, 13.584], [1.428, 1.684, 5.434], [7.371, 4.934, 5.187], [9.78, 4.975, 8.281], [0.148, 1.914, 13.265], [6.162, 5.963, 5.676], [6.855, 2.518, 6.039], [9.676, 9.382, 6.582], [8.59, 4.231, 7.455], [10.389, 1.69, 6.003], [6.011, 7.767, 9.226], [3.717, 4.89, 7.508], [0.492, 8.458, 6.337], [2.436, 7.12, 12.389], [9.407, 5.438, 9.769], [4.408, 9.08, 11.262], [5.569, 4.077, 11.151], [3.394, 8.904, 25.596], [5.342, 4.197, 20.524], [0.007, 5.438, 21.871], [10.278, 8.078, 17.763], [1.645, 2.503, 25.166], [1.645, 7.752, 25.163], [7.87, 2.182, 18.453], [6.896, 6.463, 25.532], [5.207, 6.204, 20.102], [3.394, 5.088, 24.065], [5.145, 7.751, 25.164], [10.303, -0.033, 21.872], [8.457, 7.677, 14.236], [8.355, 9.223, 19.213], [-0.06, 2.601, 21.801], [-0.102, -0.162, 24.065], [7.365, 7.986, 21.53], [3.362, 5.133, 21.89], [-0.108, 3.654, 25.589], [5.143, 9.218, 23.776], [1.454, 1.166, 21.453], [5.192, 0.903, 21.376], [5.365, 7.374, 21.604], [5.252, 10.2, 17.725], [3.252, 2.138, 18.948], [6.786, 5.416, 21.946], [-0.104, 6.464, 25.532], [3.396, 1.214, 25.538], [1.645, 3.967, 23.774], [7.145, 8.94, 15.122], [3.17, 9.117, 20.127], [8.647, 9.222, 23.772], [1.647, 1.241, 23.584], [8.648, 6.493, 23.578], [8.645, 2.501, 25.159], [-0.104, 8.905, 25.59], [8.372, 2.176, 21.745], [6.892, 3.652, 25.585], [5.141, 1.239, 23.578], [6.896, 1.212, 25.529], [8.579, 6.237, 21.305], [1.923, 6.367, 21.41], [5.145, 6.49, 23.58], [2.517, 3.163, 17.309], [5.143, 2.502, 25.159], [8.644, 3.97, 23.771], [8.65, 1.242, 23.576], [-0.106, 5.087, 24.064], [1.647, 6.489, 23.58], [6.895, -0.164, 24.063], [7.171, 0.118, 21.983], [3.395, 3.655, 25.591], [5.154, 9.312, 20.86], [6.894, 5.087, 24.064], [3.395, -0.163, 24.069], [6.47, 2.644, 21.528], [10.275, 5.41, 17.315], [3.313, 7.814, 21.758], [4.043, 2.563, 20.943], [3.26, 0.15, 21.954], [1.648, 9.216, 23.772], [8.646, 7.754, 25.16], [5.388, 9.055, 16.131], [3.394, 6.462, 25.536], [-0.105, 1.213, 25.535], [5.142, 3.969, 23.769], [9.791, 7.996, 21.232], [6.895, 8.903, 25.589], [4.144, 8.781, 18.505], [6.959, 0.806, 17.36], [5.088, 5.911, 16.783], [8.384, 3.12, 16.763], [8.648, 9.444, 21.064], [8.516, 10.341, 15.141], [3.996, 3.73, 11.505], [4.252, 3.942, 18.799], [1.697, 2.741, 20.166], [4.414, 2.221, 13.656], [6.088, 0.162, 14.085], [6.826, 1.241, 9.912], [8.53, 1.103, 20.111], [3.166, 3.745, 13.195], [1.198, 5.276, 19.632], [1.0, 6.57, 18.078], [9.961, 2.888, 18.726], [7.426, 2.055, 14.899], [4.154, 4.285, 16.779], [3.912, 7.895, 12.253], [1.748, 7.772, 13.682], [3.638, 0.748, 17.11], [6.79, 3.734, 19.012], [7.364, 5.294, 17.13], [7.241, 6.244, 13.419], [6.022, 5.314, 12.126], [3.737, 7.552, 15.387], [6.409, 2.757, 11.491], [8.723, 4.068, 20.766], [2.156, 9.105, 16.202], [3.443, -0.019, 14.54], [0.088, 9.248, 14.69], [1.793, 7.633, 19.714], [3.437, 4.468, 14.952], [7.747, 7.866, 16.976], [5.001, 0.993, 19.331], [8.514, 6.592, 19.206], [0.07, 3.812, 20.222], [5.576, 3.275, 16.367], [0.364, 3.18, 16.391]]}, "run_times": ["melt and quench of 2 cells with the learned potential PET-MAD, 64 runs (180 atoms): 2,250 to 5,180 s each on 4 vCPUs (AMD EPYC, Intel Xeon).", "r²SCAN relaxation, 128 runs (180 atoms): 137 to 967 s each on 16 vCPUs (AMD EPYC, Intel Xeon).", "HSE06 single point, 4 runs (180 atoms): 591 to 1,078 s each on 16 vCPUs (AMD EPYC, Intel Xeon)."]}